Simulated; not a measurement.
{"molecule": "Ta(NtBu)(NEt2)2", "what": "How (tert-butylimido)bis(diethylamido)tantalum ionises, takes up an electron and breaks into ions, in the gas", "formula": "C12H29N3Ta", "ligands": {"NtBu": "tert-butylimido", "NEt2": "diethylamido"}, "about": "Each species is calculated as one molecule in vacuum, in its lowest form found. Molecules are chosen to fill series, and some have never been made.", "series": ["The ions of Ta(NtBu)X2, in the gas", "The ions of Ta(NtBu)(NEt2)ₙ, in the gas", "Ions by the loss of NtBu from Ta(NtBu)X2, in the gas", "Ions by the loss of NtBu from Ta(NtBu)(NEt2)ₙ, in the gas", "Ions by the loss of X from Ta(NtBu)X2, in the gas", "Ions by the loss of NEt2 from Ta(NtBu)(NEt2)ₙ, in the gas"], "method": {"program": "PySCF 2.15.1, with density fitting. Our own code converges most of its orbitals, by direct minimisation, moves the atoms, and does some of its sums in a faster order.", "structures": "Relaxed in ωB97X-D3(BJ) and def2-TZVP (def2-SVP on C and H past 12 atoms), with core potentials beyond Kr, and with diffuse s and p functions for an anion. Differences of its forces gave the harmonic vibrations. Hirshfeld's charges and spins rest on spherical, spin-restricted Hartree–Fock atoms in their ground configurations, with fractional fillings.", "search": "A neutral's shapes, conformers and spins were searched with the learned potential OrbMol-v2, and then with DFT. Each ion was relaxed in its likely spins, first in def2-SVP, from the neutral's structure, from forms that the potential proposed and, with up to 8 atoms, from stretched and bent ones. It's the lowest form that any start reached, even if its bonds changed. Other isomers weren't searched for, and may lie lower.", "energies": "Differences of single points on those structures, with all electrons and scalar relativity (X2C), in x2c-TZVPPall with diffuse s, p and d functions (on H, x2c-TZVPall with a diffuse s). Each electronic state is the lowest found in ωB97X-D3(BJ), and the other methods start from it. Open shells are unrestricted, and so is a singlet where that was found to lower it. The main method is ωB97M-V, whose VV10 term is added after convergence, and B2GP-PLYP is a double hybrid. Each species has the spin that is lowest in ωB97M-V, unless all three other functionals put another lower. PBE0, and r²SCAN more so, tend to spread a hole or an extra electron too widely, which makes such ions too stable. An anion counts only if it holds its electron, in ωB97M-V and at its own structure, since the energy of one that doesn't depends on the basis.", "shared_terms": "Every method's value includes the same spin–orbit shift, from two-component X2C with Boettger's screening, in a split-valence basis, with 30% exact and 70% non-collinear Slater exchange, whose spin part is scaled where a transition metal's spin would otherwise change. In tests that scaling itself lowered a state by up to 0.14 eV (2% of an ionisation energy), and which states had it isn't recorded. The shift can also miss much of a degenerate level's lowering, which matters most in small radicals of heavy metals. Adiabatic values and thresholds are for 0 K, with the same unscaled zero-point energies. Vertical ones have none. An affinity is positive where the anion lies below the neutral.", "neutrals_whose_search_was_refined_in_PBE0-D3(BJ)_in_dft": ["Ta(NtBu)(NEt2)2", "Ta(NtBu)(NEt2)", "NEt2"]}, "checks_against_measurements": ["On 24 measured vertical ionisation energies of transition metals' compounds (d⁰ and d¹⁰ halides and oxides, metallocenes and two carbonyls), ωB97M-V is off by a mean of 0.22 eV (2.3%), which passes the limit of 5% that was set beforehand, as do its trends. It had no case like this one, so this counts as unchecked.", "On 23 measured adiabatic ionisation energies of transition metals' compounds (small oxides, carbonyls, Cp compounds and three monofluorides), ωB97M-V is off by a mean of 0.22 eV (2.9%), which passes the limit of 5% that was set beforehand, as do its trends. It had no case like this one, so this counts as unchecked.", "On 36 measured adiabatic electron affinities of transition metals' compounds (mostly oxides and carbonyls, with only two halides), ωB97M-V is off by a mean of 0.20 eV (9.8%), which passes the limit of 12% that was set beforehand, as do its trends. It had no case like this one, so this counts as unchecked.", "On 14 measured vertical detachment energies (two thirds of them of metal halides' closed-shell anions), ωB97M-V is off by a mean of 0.13 eV (2.7%), but that is too few to judge. It gave no value for 1 more. Its mean signed error is -2.0%, and its largest is 0.22 eV. Its differences between related molecules are 17% off, and 5 of the 5 that are clearly not zero have the right sign. The other methods' mean errors are PBE0-D3(BJ) 11.1% on 14, r²SCAN-D4 15.0% on 14, B2GP-PLYP-D3(BJ) 5.4% on 14, CCSD(T) 1.2% on 14.", "On 16 measured thresholds of dissociative ionisation (of halomethanes, three hydrides and three carbonyls), ωB97M-V is off by a mean of 0.25 eV (2.1%), which passes the limit of 3% that was set beforehand, as do its trends. It had no case like this one, so this counts as unchecked.", "Vertical affinities and the other thresholds have no check of their own."], "check_of_the_search": "120 of these molecules, of up to 25 atoms, were drawn at random and calculated again from other starts, with twice the search. Of 63 main-group ones, 59 kept their ionisation energies and adiabatic affinity within 0.05 eV (about 0.5% of an ionisation energy), and in 1 a value changed by over 0.2 eV or only one search found the ion. Of 57 with a transition metal, 54 kept their ionisation energies and adiabatic affinity within 0.05 eV (about 0.5% of an ionisation energy), and in none a value changed by over 0.2 eV or only one search found the ion.", "check_in_a_second_code": "Psi4 1.11 repeated ωB97M-V's single points for 56 small molecules drawn at random, from its own first guess and with no search for the electronic state. Of 99 adiabatic ionisation energies and affinities, 88 agree within 0.02 eV (about 0.2% of an ionisation energy, or 1% of an affinity), and 9 differ by over 0.1 eV. In 8 of those Psi4's total energies are the higher, as they would be if it stopped in a higher state. The median difference is 0.3 meV. ", "doubts": ["Some of these results are doubtful; see the notes after them."], "ionisation": {"vertical_ionisation_energy": {"eV": {"ωB97M-V": 6.2, "PBE0-D3(BJ)": 6.13, "r²SCAN-D4": 6.16, "B2GP-PLYP-D3(BJ)": 6.0}, "agreement": "They agree on its sign, and span 0.20 eV (3% of ωB97M-V's).", "of_which_eV": {"spin–orbit": 0.0}}, "adiabatic_ionisation_energy": {"the_ion_is": "rearranged", "eV": {"ωB97M-V": 5.65, "PBE0-D3(BJ)": 5.5, "r²SCAN-D4": 5.52, "B2GP-PLYP-D3(BJ)": 5.37}, "agreement": "They agree on its sign, and span 0.28 eV (5% of ωB97M-V's).", "of_which_eV": {"zero-point": 0.04, "spin–orbit": -0.05}}, "the_ion's_relaxation_from_the_neutral's_structure_in_ωB97M-V_eV": -0.55, "the_orbital_that_is_emptied_in_ωB97M-V": {"percent_on": {"Ta 5d": 63, "Ta 6s": 29}, "rms_radius_Å": 1.6, "without_that_electron_it_is_a": "singlet"}, "notes": ["Ta(NtBu)(NEt2)2⁺ has 2 new Ta–C contacts at a bonding distance (2.64, 2.75 Å) and 1 new Ta–H contact at a bonding distance (2.31 Å).", "A spectrum is unlikely to show the adiabatic value, since that form is so unlike the neutral, and a barrier may lie between them.", "In the search's def2-SVP, the lowest form with the neutral's bonds is a singlet 0.4 eV higher, which may not be a minimum."]}, "attachment": {"vertical_electron_affinity": {"eV": {"ωB97M-V": 0.36, "PBE0-D3(BJ)": 0.26, "r²SCAN-D4": 0.26, "B2GP-PLYP-D3(BJ)": 0.36}, "agreement": "They agree on its sign, and span 0.10 eV (28% of ωB97M-V's).", "of_which_eV": {"spin–orbit": 0.01}}, "adiabatic_electron_affinity": {"eV": {"ωB97M-V": 0.5, "PBE0-D3(BJ)": 0.39, "r²SCAN-D4": 0.4, "B2GP-PLYP-D3(BJ)": 0.49}, "agreement": "They agree on its sign, and span 0.11 eV (22% of ωB97M-V's).", "of_which_eV": {"zero-point": 0.09, "spin–orbit": 0.0}}, "anion's_vertical_detachment_energy": {"eV": {"ωB97M-V": 0.55, "PBE0-D3(BJ)": 0.42, "r²SCAN-D4": 0.42, "B2GP-PLYP-D3(BJ)": 0.52}, "agreement": "They agree on its sign, and span 0.13 eV (24% of ωB97M-V's).", "of_which_eV": {"spin–orbit": 0.01}}, "the_ion's_relaxation_from_the_neutral's_structure_in_ωB97M-V_eV": -0.06, "the_extra_electron's_orbital_in_the_relaxed_anion_in_ωB97M-V": {"percent_on": {"Ta 5d": 61, "Ta 6s": 33}, "rms_radius_Å": 2.0, "without_that_electron_it_is_a": "doublet"}}, "breaking": {"a_threshold_is": "The least energy that an electron has to bring, for two parts at rest in their lowest forms. An ion can appear later than that, since no barrier or rate of breaking is calculated, and attachment happens only at the molecule's resonances, which aren't calculated either. A negative threshold means that the step gives out energy. To break a bond into neutrals or an ion pair, an electron usually has to excite the molecule first, which can take several eV more than the energy given. Only the breaks that are listed were calculated, and another, such as one within a ligand or the loss of H2 or HX, may need less.", "breaks": [{"parts": [{"species": "Ta(NEt2)2", "name": "bis(diethylamido)tantalum", "spins": {"Ta(NEt2)2": "doublet", "Ta(NEt2)2⁺": "singlet", "Ta(NEt2)2⁻": "triplet"}, "in_ωB97M-V_eV": {"adiabatic ionisation energy, to Ta(NEt2)2⁺ (rearranged)": 5.51, "adiabatic electron affinity": 0.09}, "notes": ["Ta(NEt2)2⁺ has 2 new Ta–C contacts at a bonding distance (2.65 Å).", "In the search's def2-SVP, the lowest form with the neutral's bonds is a triplet 0.1 eV higher, which may not be a minimum."]}, {"species": "NtBu", "name": "tert-butylnitrene", "spins": {"NtBu": "triplet", "NtBu⁺": "doublet", "NtBu⁻": "doublet"}, "in_ωB97M-V_eV": {"adiabatic ionisation energy, to NtBu⁺ (rearranged)": 6.0, "adiabatic electron affinity": 0.28}, "notes": ["NtBu⁺ has 1 stretched or broken C–C bond (2.60 Å) and 1 new C–N contact at a bonding distance (1.42 Å)."]}], "thresholds": [{"bond dissociation energy at 0 K": "Ta(NtBu)(NEt2)2 → Ta(NEt2)2 + NtBu", "eV": {"ωB97M-V": 5.86, "PBE0-D3(BJ)": 5.87, "r²SCAN-D4": 5.87, "B2GP-PLYP-D3(BJ)": 6.17}, "agreement": "They agree on its sign, and span 0.31 eV (5% of ωB97M-V's).", "of_which_eV": {"zero-point": -0.11, "spin–orbit": -0.07}}, {"dissociative ionisation": "e⁻ + Ta(NtBu)(NEt2)2 → Ta(NEt2)2⁺ (rearranged) + NtBu + 2 e⁻", "eV": {"ωB97M-V": 11.36, "PBE0-D3(BJ)": 11.25, "r²SCAN-D4": 11.28, "B2GP-PLYP-D3(BJ)": 11.67}, "agreement": "They agree on its sign, and span 0.42 eV (4% of ωB97M-V's).", "of_which_eV": {"zero-point": -0.08, "spin–orbit": 0.01}, "dissociation_energy_of_Ta(NtBu)(NEt2)2⁺_into_these_in_ωB97M-V_eV": 5.72}, {"dissociative ionisation": "e⁻ + Ta(NtBu)(NEt2)2 → Ta(NEt2)2 + NtBu⁺ (rearranged) + 2 e⁻", "eV": {"ωB97M-V": 11.86, "PBE0-D3(BJ)": 11.8, "r²SCAN-D4": 11.78, "B2GP-PLYP-D3(BJ)": 12.18}, "agreement": "They agree on its sign, and span 0.40 eV (3% of ωB97M-V's).", "of_which_eV": {"zero-point": -0.11, "spin–orbit": -0.07}, "dissociation_energy_of_Ta(NtBu)(NEt2)2⁺_into_these_in_ωB97M-V_eV": 6.21}, {"dissociative attachment": "e⁻ + Ta(NtBu)(NEt2)2 → Ta(NEt2)2⁻ + NtBu", "eV": {"ωB97M-V": 5.77, "PBE0-D3(BJ)": 5.76, "r²SCAN-D4": 5.83, "B2GP-PLYP-D3(BJ)": 6.29}, "agreement": "They agree on its sign, and span 0.53 eV (9% of ωB97M-V's).", "of_which_eV": {"zero-point": -0.2, "spin–orbit": 0.02}, "dissociation_energy_of_Ta(NtBu)(NEt2)2⁻_into_these_in_ωB97M-V_eV": 6.27}, {"dissociative attachment": "e⁻ + Ta(NtBu)(NEt2)2 → Ta(NEt2)2 + NtBu⁻", "eV": {"ωB97M-V": 5.58, "PBE0-D3(BJ)": 5.67, "r²SCAN-D4": 5.59, "B2GP-PLYP-D3(BJ)": 5.93}, "agreement": "They agree on its sign, and span 0.35 eV (6% of ωB97M-V's).", "of_which_eV": {"zero-point": -0.19, "spin–orbit": -0.07}, "dissociation_energy_of_Ta(NtBu)(NEt2)2⁻_into_these_in_ωB97M-V_eV": 6.08}, {"ion pair": "e⁻ + Ta(NtBu)(NEt2)2 → Ta(NEt2)2⁺ (rearranged) + NtBu⁻ + e⁻", "eV": {"ωB97M-V": 11.09, "PBE0-D3(BJ)": 11.05, "r²SCAN-D4": 10.99, "B2GP-PLYP-D3(BJ)": 11.42}, "agreement": "They agree on its sign, and span 0.43 eV (4% of ωB97M-V's).", "of_which_eV": {"zero-point": -0.17, "spin–orbit": 0.01}}]}, {"parts": [{"species": "Ta(NtBu)(NEt2)", "name": "(tert-butylimido)(diethylamido)tantalum", "spins": {"Ta(NtBu)(NEt2)": "singlet", "Ta(NtBu)(NEt2)⁺": "doublet", "Ta(NtBu)(NEt2)⁻": "doublet"}, "in_ωB97M-V_eV": {"adiabatic ionisation energy, to Ta(NtBu)(NEt2)⁺ (rearranged)": 5.83, "adiabatic electron affinity": 0.69}, "notes": ["Ta(NtBu)(NEt2)⁺ has 1 new Ta–C contact at a bonding distance (2.64 Å).", "In the search's def2-SVP, the lowest form with the neutral's bonds is a doublet 0.2 eV higher, which may not be a minimum."]}, {"species": "NEt2", "name": "diethylaminyl radical", "spins": {"NEt2": "doublet", "NEt2⁺": "singlet", "NEt2⁻": "singlet"}, "in_ωB97M-V_eV": {"adiabatic ionisation energy, to NEt2⁺ (rearranged)": 5.09, "adiabatic electron affinity": 0.66}, "notes": ["NEt2⁺ has 1 stretched or broken C–H bond (1.97 Å) and 1 new N–H contact at a bonding distance (1.02 Å).", "In the search's def2-SVP, the lowest form with the neutral's bonds is a triplet 3.6 eV higher, which may not be a minimum."]}], "thresholds": [{"bond dissociation energy at 0 K": "Ta(NtBu)(NEt2)2 → Ta(NtBu)(NEt2) + NEt2", "eV": {"ωB97M-V": 3.96, "PBE0-D3(BJ)": 3.93, "r²SCAN-D4": 3.92, "B2GP-PLYP-D3(BJ)": 3.99}, "agreement": "They agree on its sign, and span 0.07 eV (2% of ωB97M-V's).", "of_which_eV": {"zero-point": -0.12, "spin–orbit": -0.05}}, {"dissociative ionisation": "e⁻ + Ta(NtBu)(NEt2)2 → Ta(NtBu)(NEt2)⁺ (rearranged) + NEt2 + 2 e⁻", "eV": {"ωB97M-V": 9.79, "PBE0-D3(BJ)": 9.52, "r²SCAN-D4": 9.44, "B2GP-PLYP-D3(BJ)": 9.65}, "agreement": "They agree on its sign, and span 0.35 eV (4% of ωB97M-V's).", "of_which_eV": {"zero-point": -0.08, "spin–orbit": 0.01}, "dissociation_energy_of_Ta(NtBu)(NEt2)2⁺_into_these_in_ωB97M-V_eV": 4.14}, {"dissociative ionisation": "e⁻ + Ta(NtBu)(NEt2)2 → Ta(NtBu)(NEt2) + NEt2⁺ (rearranged) + 2 e⁻", "eV": {"ωB97M-V": 9.06, "PBE0-D3(BJ)": 9.1, "r²SCAN-D4": 9.18, "B2GP-PLYP-D3(BJ)": 9.06}, "agreement": "They agree on its sign, and span 0.12 eV (1% of ωB97M-V's).", "of_which_eV": {"zero-point": 0.0, "spin–orbit": -0.05}, "dissociation_energy_of_Ta(NtBu)(NEt2)2⁺_into_these_in_ωB97M-V_eV": 3.41}, {"dissociative attachment": "e⁻ + Ta(NtBu)(NEt2)2 → Ta(NtBu)(NEt2)⁻ + NEt2", "eV": {"ωB97M-V": 3.27, "PBE0-D3(BJ)": 3.34, "r²SCAN-D4": 3.28, "B2GP-PLYP-D3(BJ)": 3.5}, "agreement": "They agree on its sign, and span 0.23 eV (7% of ωB97M-V's).", "of_which_eV": {"zero-point": -0.2, "spin–orbit": -0.12}, "dissociation_energy_of_Ta(NtBu)(NEt2)2⁻_into_these_in_ωB97M-V_eV": 3.77}, {"dissociative attachment": "e⁻ + Ta(NtBu)(NEt2)2 → Ta(NtBu)(NEt2) + NEt2⁻", "eV": {"ωB97M-V": 3.3, "PBE0-D3(BJ)": 3.35, "r²SCAN-D4": 3.32, "B2GP-PLYP-D3(BJ)": 3.32}, "agreement": "They agree on its sign, and span 0.05 eV (2% of ωB97M-V's).", "of_which_eV": {"zero-point": -0.2, "spin–orbit": -0.05}, "dissociation_energy_of_Ta(NtBu)(NEt2)2⁻_into_these_in_ωB97M-V_eV": 3.8}, {"ion pair": "e⁻ + Ta(NtBu)(NEt2)2 → Ta(NtBu)(NEt2)⁻ + NEt2⁺ (rearranged) + e⁻", "eV": {"ωB97M-V": 8.36, "PBE0-D3(BJ)": 8.51, "r²SCAN-D4": 8.54, "B2GP-PLYP-D3(BJ)": 8.57}, "agreement": "They agree on its sign, and span 0.21 eV (3% of ωB97M-V's).", "of_which_eV": {"zero-point": -0.08, "spin–orbit": -0.12}}]}], "notes": ["In ωB97M-V the lowest dissociative ionisation here is e⁻ + Ta(NtBu)(NEt2)2 → Ta(NtBu)(NEt2) + NEt2⁺ (rearranged) + 2 e⁻, at 9.06 eV. It's the lowest in the other methods too.", "In ωB97M-V the lowest dissociative attachment here is e⁻ + Ta(NtBu)(NEt2)2 → Ta(NtBu)(NEt2)⁻ + NEt2, at 3.27 eV. Another is lower in B2GP-PLYP-D3(BJ)."]}, "structures": [{"species": "Ta(NtBu)(NEt2)2", "spin": "doublet", "⟨S²⟩_in_ωB97M-V": 0.76, "in_ωB97X-D3(BJ)": {"parts": [{"part": "Ta", "count": 1, "Hirshfeld_charge_e": 0.5, "Hirshfeld_spin": 0.96}, {"part": "NtBu", "count": 1, "distances_Å": {"Ta–N": 1.774}, "Hirshfeld_charge_e": -0.32, "Hirshfeld_spin": 0.0}, {"part": "NEt2", "count": 1, "distances_Å": {"Ta–N": 1.993}, "Hirshfeld_charge_e": -0.07, "Hirshfeld_spin": 0.03}, {"part": "NEt2", "count": 1, "distances_Å": {"Ta–N": 2.004}, "Hirshfeld_charge_e": -0.12, "Hirshfeld_spin": 0.02}], "angles_degrees": {"N–Ta–N": [112, 117, 127]}, "zero_point_energy_eV": 11.06, "atoms_Å": "Ta 0.000 0.000 0.000; C -1.248 -3.190 2.024; C 0.061 -2.394 2.141; C 0.161 -1.765 3.541; C 1.261 -3.323 1.903; N 0.062 -1.351 1.147; H -1.291 -3.995 2.775; H -1.333 -3.640 1.023; H -2.113 -2.524 2.175; H 0.183 -2.539 4.325; H -0.702 -1.108 3.728; H 1.079 -1.161 3.620; H 2.200 -2.750 1.954; H 1.194 -3.785 0.906; H 1.298 -4.125 2.659; C 0.287 -2.920 -1.964; C 0.122 -1.646 -2.776; N 0.089 -0.462 -1.937; C 0.133 0.803 -2.664; C -1.106 1.111 -3.504; H 1.222 -2.894 -1.385; H -0.540 -3.036 -1.248; H 0.305 -3.800 -2.626; H -0.802 -1.714 -3.381; H 0.958 -1.552 -3.498; H 0.277 1.628 -1.929; H 1.040 0.844 -3.296; H -1.038 2.117 -3.950; H -2.018 1.063 -2.886; H -1.219 0.388 -4.326; C -2.433 1.257 2.663; C -1.051 1.752 2.243; N -0.821 1.645 0.798; C -1.365 2.771 0.039; C -0.430 3.979 -0.005; H -2.541 0.191 2.406; H -3.235 1.812 2.152; H -2.581 1.372 3.749; H -0.908 2.801 2.564; H -0.282 1.166 2.768; H -2.341 3.069 0.464; H -1.589 2.446 -0.991; H -0.891 4.819 -0.550; H -0.182 4.327 1.009; H 0.517 3.718 -0.506"}}, {"species": "Ta(NtBu)(NEt2)2⁺", "spin": "singlet", "spins_relaxed": ["singlet", "triplet"], "starts_relaxed": {"by the learned potential": 42, "by DFT": 4}, "in_ωB97X-D3(BJ)": {"parts": [{"part": "Ta", "count": 1, "Hirshfeld_charge_e": 0.75}, {"part": "NtBu", "count": 1, "distances_Å": {"Ta–N": 1.752}, "Hirshfeld_charge_e": -0.14}, {"part": "NEt2", "count": 1, "distances_Å": {"Ta–N": 1.927}, "Hirshfeld_charge_e": 0.21}, {"part": "NEt2", "count": 1, "distances_Å": {"Ta–N": 1.955}, "Hirshfeld_charge_e": 0.19}], "angles_degrees": {"N–Ta–N": [103, 105, 108]}, "zero_point_energy_eV": 11.102, "atoms_Å": "Ta 0.000 0.000 0.000; C -0.562 3.157 -2.474; C -0.709 1.639 -2.638; C 0.182 1.135 -3.781; C -2.174 1.261 -2.895; N -0.270 1.005 -1.410; H -1.185 3.522 -1.642; H -0.879 3.676 -3.392; H 0.486 3.425 -2.269; H 0.096 0.042 -3.889; H 1.236 1.390 -3.594; H -0.120 1.598 -4.733; H -2.539 1.728 -3.823; H -2.815 1.607 -2.068; H -2.280 0.170 -2.993; C 3.576 0.533 -1.420; C 2.661 -0.686 -1.453; N 1.756 -0.733 -0.301; C 2.316 -1.334 0.917; C 1.444 -0.984 2.126; H 4.202 0.552 -0.514; H 4.251 0.530 -2.290; H 2.980 1.458 -1.450; H 3.250 -1.619 -1.475; H 2.046 -0.670 -2.362; H 3.332 -0.941 1.081; H 2.397 -2.429 0.812; H 1.340 0.119 2.244; H 1.897 -1.322 3.068; H 0.449 -1.467 2.085; C -1.593 -2.775 -2.216; C -1.180 -2.825 -0.748; N -1.218 -1.526 -0.087; C -2.540 -0.969 0.214; C -2.388 0.287 1.089; H -1.534 -3.778 -2.666; H -0.927 -2.104 -2.781; H -2.627 -2.418 -2.338; H -1.830 -3.523 -0.189; H -0.152 -3.209 -0.663; H -3.116 -1.712 0.791; H -3.116 -0.726 -0.695; H -1.868 0.063 2.040; H -1.922 1.154 0.555; H -3.366 0.703 1.369"}}, {"species": "Ta(NtBu)(NEt2)2⁻", "spin": "singlet", "spins_relaxed": ["singlet", "triplet"], "starts_relaxed": {"by the learned potential": 76, "by DFT": 6}, "in_ωB97X-D3(BJ)": {"parts": [{"part": "Ta", "count": 1, "Hirshfeld_charge_e": 0.2}, {"part": "NtBu", "count": 1, "distances_Å": {"Ta–N": 1.794}, "Hirshfeld_charge_e": -0.54}, {"part": "NEt2", "count": 2, "distances_Å": {"Ta–N": 2.033}, "Hirshfeld_charge_e": -0.33}], "angles_degrees": {"N–Ta–N": [114, 119, 127]}, "zero_point_energy_eV": 10.967, "atoms_Å": "Ta 0.000 0.000 0.000; C -1.050 -3.263 2.107; C 0.216 -2.386 2.152; C 0.347 -1.760 3.555; C 1.452 -3.264 1.879; N 0.122 -1.355 1.170; H -1.019 -4.071 2.861; H -1.156 -3.713 1.107; H -1.940 -2.638 2.286; H 0.433 -2.529 4.345; H -0.533 -1.133 3.769; H 1.240 -1.115 3.588; H 2.355 -2.633 1.866; H 1.362 -3.743 0.891; H 1.573 -4.053 2.644; C 0.637 -2.796 -2.001; C 0.482 -1.519 -2.816; N 0.321 -0.357 -1.976; C 0.402 0.905 -2.684; C -0.775 1.206 -3.621; H 1.517 -2.725 -1.344; H -0.238 -2.942 -1.348; H 0.745 -3.673 -2.663; H -0.378 -1.640 -3.509; H 1.378 -1.390 -3.465; H 0.479 1.723 -1.939; H 1.353 0.969 -3.256; H -0.670 2.205 -4.081; H -1.724 1.170 -3.063; H -0.838 0.466 -4.436; C -2.066 1.547 2.877; C -0.706 1.927 2.281; N -0.637 1.745 0.839; C -1.210 2.832 0.071; C -0.279 4.042 -0.086; H -2.275 0.489 2.656; H -2.882 2.148 2.442; H -2.079 1.697 3.972; H -0.460 2.974 2.557; H 0.072 1.302 2.747; H -2.169 3.168 0.515; H -1.483 2.460 -0.933; H -0.763 4.849 -0.666; H 0.007 4.454 0.895; H 0.649 3.744 -0.600"}}], "notes_on_the_results": {"doubts": ["The triplet of Ta(NEt2)2⁺ lies too close to its singlet to be sure of its spin.", "In ωB97M-V, Ta(NEt2)2⁺ is a mixture of spins (⟨S²⟩ is 0.76, against 0.00 for a pure singlet), and no energy is corrected for that.", "The methods disagree on the spin of Ta(NEt2)2⁻: the singlet is lower in r²SCAN-D4, by up to 0.03 eV. The relaxed Ta(NEt2)2⁻ is taken as the triplet in every method.", "In the reference determinant of B2GP-PLYP-D3(BJ), Ta(NEt2)2⁻ is a mixture of spins (⟨S²⟩ is 2.40, against 2.00 for a pure triplet), which makes B2GP-PLYP-D3(BJ) less sure."]}, "run_times": ["ωB97X-D3(BJ) relaxations of a neutral species, with its vibrations, and its single points in four functionals and with spin–orbit coupling, and its ions at that structure, its Hartree–Fock orbitals and its dipole in small fields, in PySCF (45 atoms): 5,483 s on 32 vCPUs (AMD EPYC).", "search over the ions' shapes, conformers and spins, with the learned potential OrbMol-v2, 5 runs (14 to 45 atoms): 147 to 623 s each on 4 vCPUs (AMD EPYC).", "ωB97X-D3(BJ) relaxations of a cation, with its vibrations, and its single points in four functionals and with spin–orbit coupling, in PySCF (45 atoms): 3,860 s on 32 vCPUs (AMD EPYC).", "ωB97X-D3(BJ) relaxations of an anion, with its vibrations, and its single points in four functionals and with spin–orbit coupling, in PySCF (45 atoms): 5,812 s on 32 vCPUs (AMD EPYC).", "search over shapes, conformers and spins, with the learned potential OrbMol-v2, 2 runs (14 to 31 atoms): 24 to 337 s each on 4 vCPUs (AMD EPYC).", "ωB97X-D3(BJ) relaxations of a neutral species, with its vibrations, and its single points in four functionals and with spin–orbit coupling, and its ions at that structure, its Hartree–Fock orbitals and its dipole in small fields, in PySCF, 2 runs (30 to 31 atoms): 4,938 to 5,328 s each on 16 vCPUs (AMD EPYC).", "ωB97X-D3(BJ) relaxations of a cation, with its vibrations, and its single points in four functionals and with spin–orbit coupling, in PySCF, 2 runs (30 to 31 atoms): 2,555 to 4,270 s each on 16 vCPUs (AMD EPYC, Intel Xeon).", "ωB97X-D3(BJ) relaxations of an anion, with its vibrations, and its single points in four functionals and with spin–orbit coupling, in PySCF, 2 runs (30 to 31 atoms): 3,559 to 5,033 s each on 16 vCPUs (AMD EPYC).", "ωB97X-D3(BJ) relaxations of a neutral species, with its vibrations, and its single points in four functionals and with spin–orbit coupling, and its ions at that structure, its Hartree–Fock orbitals and its dipole in small fields, in PySCF, 2 runs (14 to 15 atoms): 705 to 732 s each on 4 vCPUs (AMD EPYC).", "ωB97X-D3(BJ) relaxations of a cation, with its vibrations, and its single points in four functionals and with spin–orbit coupling, in PySCF, 2 runs (14 to 15 atoms): 371 to 588 s each on 4 vCPUs (AMD EPYC).", "ωB97X-D3(BJ) relaxations of an anion, with its vibrations, and its single points in four functionals and with spin–orbit coupling, in PySCF, 2 runs (14 to 15 atoms): 432 to 656 s each on 4 vCPUs (AMD EPYC)."]}